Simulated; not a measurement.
{"formula": "HfRuGe", "space_group": "P-62m", "property": "surface energy and work function", "of": {"face": "(1 0 -1 0)", "termination": "Hf, with Ge at 0.47 Å beneath it as cut"}, "method": {"name": "r²SCAN on a slab", "program": "dft", "known_error": "In our r²SCAN tests, work functions were 0.2 eV too low on average and up to 0.7 (37 faces of 16 crystals), and five elements' mean surface energies within 21% of measurement; compounds' are untested."}, "notes": ["The surface stress is rough: in our test on one face of a metal, it went from 0.8 to 1.9 N/m with the mesh and the thickness.", "The cut breaks 16.0 Hf–Ge (2.75 Å), 16.0 Hf–Hf (3.50 Å), 16.0 Hf–Ru (2.95 Å) and 8.0 Ru–Ge (2.58 Å) bonds per nm², for the two new faces together.", "The slab is bare and stoichiometric. A learned potential (PET-OMat) chose its cut and starting positions, from which r²SCAN relaxed it. A reconstruction may have been missed, and no other thickness was tried.", "The values leave out spin–orbit coupling.", "The remaining notes are on the crystal's structure and ground state.", "A real form can lie above another if it is made at high pressure or temperature. DFT can also misrank two forms, as r²SCAN puts rutile above anatase, and hcp Co above bcc."], "values": {"surface_energy_J_per_m2": 2.48, "work_function_eV": 4.15, "tensile_surface_stress_averaged_over_directions_N_per_m": 4.0, "outer_atoms_move_out_from_slab_middle_A": {"Hf": -0.22}}, "structure": {"cell": {"a": 6.712, "c": 3.735}, "sites": [["Hf", "3f", 0.4143, 0, 0], ["Ru", "3g", 0.7539, 0, 0.5], ["Ge", "1a", 0, 0, 0], ["Ge", "2d", "1/3", "2/3", 0.5]], "relaxed_in": "r²SCAN", "starting_structure": "a calculated one from the Materials Project", "slab": {"atoms": 27, "thickness_A": 17.4, "surface_cell": {"a": 3.73, "b": 6.71, "gamma": 90.0}}}, "ground_state": {"method": "r²SCAN", "program": "dft", "energy_above_hull_meV_per_atom": 20, "magnetic_order": "none"}, "notes_on_the_results": {"notes": ["The remaining notes are on the crystal's structure and ground state.", "The crystal lies 20 meV per atom above another structure of this formula, one built by analogy with a form of ZrRuGe, in space group Ima2."]}, "run_times": {"this_property": ["The learned potential PET-OMat, first guess at the structure, which DFT may not use (9 atoms): 9 s on 4 vCPUs (Intel Xeon).", "The learned potential PET-OMat, screening and relaxations of candidate slabs, 3 runs (at most 112 atoms): from 42 s (1 face) to 8.6 min (11 faces) on 16 vCPUs, summing to 11 min.", "r²SCAN relaxation in a fixed cell, 3 runs (cell with vacuum): from 45 s (27 atoms, 36 k-points, 5 steps) to 1.9 min (27 atoms, 60 k-points, 6 steps) on 16 vCPUs, summing to 4.0 min.", "r²SCAN single point, 3 runs (cell with vacuum): from 23 s (27 atoms, 81 k-points) to 1.7 min (27 atoms, 135 k-points) on 16 vCPUs, summing to 3.5 min.", "r²SCAN single point, 3 runs (9 atoms): from 86 s (1,458 k-points) to 4.6 min (1,620 k-points) on 4 vCPUs (Intel Xeon), summing to 11 min.", "Together these used 5.5 vCPU-hours.", "These runs were for 3 cuts of its faces together."]}}